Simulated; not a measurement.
{"formula": "SrMg2Au", "space_group": "Cmcm", "property": "phonon-limited electrical resistivity", "method": {"name": "Harmonic phonons and their coupling to the electrons by linear response in r²SCAN, without spin–orbit coupling, and then the Boltzmann equation, whose result our own script scales to the converged plasma energy", "program": "dft", "known_error": "In our tests it gave 0.35 to 1.6 times the measured resistivities of 37 compounds, and typically 0.85 times."}, "notes": ["Sr and Mg are ordered here on sites with like surroundings, over which a real sample may mix them at random. The resistivity is the ordered model's. Scattering by disorder is left out, and can far outweigh the phonons', so the disordered alloy's may be many times higher.", "The mesh of phonons stands for a supercell 11 Å wide. The electrons' smearing of 0.4 eV, with which the phonons were calculated, can hide a weak charge-density wave. For the sums over the Fermi surface, the phonons and their coupling were interpolated onto a much denser mesh.", "The resistivity that is given without an axis is the inverse of the conductivity's mean over directions, the mean free path is a mean too, and the plasma energy a root mean square.", "Spin–orbit coupling is left out, which may matter with Au.", "In our tests on 20 superconductors, λ in r²SCAN was typically 1.5 times the value inferred from experiment."], "caution": "Some of these results are doubtful; see the notes after them.", "structure": {"cell": {"a": 4.43, "b": 11.314, "c": 8.362}, "sites": [["Sr", "4c", 0, 0.0523, 0.25], ["Mg", "8f", 0, 0.3355, 0.0589], ["Au", "4c", 0, 0.7701, 0.25]], "relaxed_in": "r²SCAN", "starting_structure": "a calculated one from the Materials Cloud three-dimensional crystals database, as copied in the data set Massive Atomic Diversity"}, "values": {"resistivity_300K_microohm_cm": 18, "resistivity_by_axis_300K_microohm_cm": {"a": 14, "b": 24, "c": 18}, "resistivity_rise_300K_percent_per_K": 0.36, "resistivity_77K_microohm_cm": 3.2, "resistivity_of_8nm_wire_along_best_of_three_axes_300K_microohm_cm": 26, "current_weighted_mean_free_path_300K_nm": 11, "drude_lifetime_300K_fs": 15, "electronic_thermal_conductivity_by_wiedemann_franz_300K_W_per_m_K": 41, "plasma_energy_eV": 4.3, "plasma_energy_by_axis_eV": {"a": 4.9, "b": 3.7, "c": 4.2}, "root_mean_square_fermi_speed_1e6_m_per_s": 0.6, "states_of_both_spins_at_fermi_level_per_eV_per_atom": 0.52, "electron_phonon_coupling_lambda": 0.29, "transport_electron_phonon_coupling": 0.29, "phonon_energy_below_which_half_of_the_transport_coupling_lies_meV": 12, "phonon_energy_below_which_half_of_the_resistivity_at_77K_lies_meV": 9.4}, "ground_state": {"method": "r²SCAN", "program": "dft", "energy_above_hull_meV_per_atom": 0, "magnetic_order": "none"}, "notes_on_the_results": {"notes": ["In μΩ cm, the resistivity is 1207 times the transport coupling, λ_tr, over the square of the plasma energy in eV, times 0.97 for how fully 300 K excites the phonons, and times 0.99 for the rest: the current favours the states that scatter least, and the bands change within kT of the Fermi level. The rise with temperature and the value at 77 K are by Ziman's formula, which at 77 K lay 10 to 80% above the full Boltzmann equation in our tests.", "The wire is a square one along a, the best of three directions at right angles, whose walls scatter every electron diffusely. Wires in other directions may differ: in our two tests on cubic metals, they gave up to 7% more in NiAl, and about twice as much in ReO₃.", "The mean free path isn't scaled to the converged plasma energy, and its convergence with the mesh for the Fermi surface wasn't checked. With an eighth of the points on the mesh for the Fermi surface, the resistivity comes out within 1%, and the wire's differs by 1%. The full mesh's density of states is within 3% of the converged one. The phonons' own mesh wasn't refined. At q = (0, 0, 0.5), q = (0, 1, 0), q = (0.5, 0.5, 0) and q = (0.5, 0.5, 0.5) in the reciprocal axes of the cell that is given, where a distortion would double the primitive cell, the phonons are merely interpolated, so an instability there could be missed."]}, "run_times": {"this_property": ["r²SCAN single point, 2 runs (8 atoms): 7 s (48 k-points) and 25 s (480 k-points) on 4 vCPUs (Intel Xeon).", "r²SCAN relaxation (8 atoms, 240 k-points, 4 steps): 5 s on 16 vCPUs (AMD EPYC).", "r²SCAN DFPT electron–phonon coupling with its ground state, Boltzmann resistivity and Eliashberg equations (8 atoms, 162 k-points, 6-point q-mesh, 3,072-point fine k- and q-mesh): 22 min on 60 vCPUs (AMD EPYC).", "Together these used 22 vCPU-hours."]}}